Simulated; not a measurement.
{"formula": "PrP5", "space_group": "P2_1/m", "property": "Seebeck coefficient against doping and temperature", "of": {"carriers": "holes"}, "method": {"name": "Boltzmann equation at a constant relaxation time, on HSE06's bands without spin–orbit coupling, as our own script fitted them to its levels and r²SCAN's", "program": "Our DFT code and BoltzTraP2 26.3.1", "known_error": "In our tests on five undoped semimetals at 300 K, it had the wrong sign in two, and missed the measured coefficients by 8 to 79 μV/K, while it gave another, Fe₂VAl, a false gap of about 1 eV. In later tests with our DFT code on ScAs and WSi₂, whose bands overlap by over 1 eV, it had the right signs, and missed their small coefficients by up to 7 μV/K. In our tests on 16 doped crystals with gaps under 1 eV in r²SCAN, it missed 66 measured coefficients by 20 μV/K in the median, and nine in ten by under 70. Those tests were with spin–orbit coupling."}, "notes": ["BoltzTraP2 interpolated the bands from 286 k-points that symmetry leaves distinct, and misses further points near the edges by about 2 meV.", "The undoped values hang on the gap, and the coefficient above all on the assumption that electrons and holes have the same relaxation time. At 300 K they hold only for a perfect crystal, since a real one's defects can outnumber so few carriers.", "Each mass is that of one parabolic band with as many holes and the same conductivity or Seebeck coefficient. Those are of the holes alone, and count the undoped crystal's own among them.", "The values without an axis are for grains of all orientations side by side. In so low a symmetry the axes are the conductivity's principal ones, which are found anew at each doping and temperature.", "While one sign of carrier conducts, the coefficient depends on how the relaxation time changes with energy, and not on its length. The second set of values has scattering in proportion to the density of states, which in doped crystals missed measurements by more, nearly always falling short, and sometimes had the wrong sign.", "Doping only moves the Fermi level in the static crystal's bands, which is crude at 10²¹ per cm³. Phonon drag and polarons are left out, and whether the crystal can be so doped or so heated isn't calculated.", "The remaining notes are on the crystal's structure and ground state.", "Pr is calculated as trivalent, with its 4f electrons held in the core, so their moment and levels are left out. Its PAW file is pslibrary's, regenerated with an added f projector that was set by agreement with VASP."], "caution": "Some of these results are doubtful; see the notes after them.", "structure": {"cell": {"a": 5.089, "b": 9.616, "c": 5.498, "beta": 102.16}, "sites": [["Pr", "2e", 0.0092, 0.25, 0.3495], ["P", "2e", 0.2954, 0.25, 0.9026], ["P", "4f", 0.2964, 0.5305, 0.4009], ["P", "4f", 0.3862, 0.5897, 0.0489]], "relaxed_in": "r²SCAN", "starting_structure": "a calculated one from the Materials Project"}, "values": {"net_doping_per_cm3": [1e+18, 1e+19, 1e+20, 1e+21], "seebeck_coefficient_microvolt_per_K": {"300 K": [462, 269, 112, 45], "600 K": [458, 381, 204, 82], "900 K": [-42, 330, 263, 109]}, "seebeck_coefficient_with_scattering_by_density_of_states_microvolt_per_K": {"300 K": [399, 208, 54, 26], "600 K": [268, 296, 120, 47], "900 K": [-243, 117, 174, 64]}, "seebeck_coefficient_by_axis_microvolt_per_K": {"best conducting": {"300 K": [463, 270, 110, 43], "600 K": [485, 377, 198, 79], "900 K": [3, 351, 257, 106]}, "second": {"300 K": [463, 270, 117, 44], "600 K": [517, 393, 216, 79], "900 K": [100, 385, 272, 104]}, "third": {"300 K": [456, 263, 100, 70], "600 K": [164, 363, 191, 118], "900 K": [-284, 83, 265, 147]}}, "conductivity_over_relaxation_time_1e18_per_ohm_m_s": {"300 K": [0.041, 0.41, 3.6, 26], "600 K": [0.04, 0.35, 3.2, 25], "900 K": [0.24, 0.37, 2.9, 24]}, "conductivity_over_relaxation_time_by_axis_1e18_per_ohm_m_s": {"best conducting": {"300 K": [0.071, 0.7, 6.3, 39], "600 K": [0.067, 0.58, 5.4, 39], "900 K": [0.34, 0.58, 4.8, 38]}, "second": {"300 K": [0.041, 0.41, 3.6, 32], "600 K": [0.04, 0.36, 3.4, 30], "900 K": [0.19, 0.38, 3.2, 28]}, "third": {"300 K": [0.012, 0.12, 1.0, 5.0], "600 K": [0.014, 0.094, 0.83, 6.1], "900 K": [0.18, 0.13, 0.75, 6.6]}}, "undoped_seebeck_coefficient_microvolt_per_K": {"300 K": -176, "600 K": -131, "900 K": -114}, "undoped_seebeck_coefficient_with_scattering_by_density_of_states_microvolt_per_K": {"300 K": -456, "600 K": -335, "900 K": -274}, "undoped_seebeck_coefficient_by_axis_microvolt_per_K": {"best conducting": {"300 K": -55, "600 K": -75, "900 K": -82}, "second": {"300 K": -654, "600 K": -395, "900 K": -299}, "third": {"300 K": 176, "600 K": 61, "900 K": 20}}, "undoped_conductivity_over_relaxation_time_1e18_per_ohm_m_s": {"300 K": 5.1e-05, "600 K": 0.024, "900 K": 0.24}, "undoped_conductivity_over_relaxation_time_by_axis_1e18_per_ohm_m_s": {"best conducting": {"300 K": 7.3e-05, "600 K": 0.034, "900 K": 0.35}, "second": {"300 K": 4.5e-05, "600 K": 0.02, "900 K": 0.2}, "third": {"300 K": 3.6e-05, "600 K": 0.018, "900 K": 0.19}}, "undoped_carriers_of_each_sign_per_cm3": {"300 K": 500000000000000.0, "600 K": 2.5e+17, "900 K": 2.8e+18}, "fermi_level_below_the_valence_band_top_eV": {"300 K": [-0.07, -0.01, 0.08, 0.29], "600 K": [-0.21, -0.09, 0.05, 0.28], "900 K": [-0.29, -0.2, -0.01, 0.26]}, "conductivity_mass_in_electron_masses": {"300 K": [0.68, 0.69, 0.78, 1.1], "600 K": [0.81, 0.82, 0.87, 1.1], "900 K": [0.93, 0.93, 0.97, 1.2]}, "seebeck_mass_in_electron_masses": {"300 K": [0.79, 0.79, 0.89, 1.5], "600 K": [0.97, 0.98, 1.1, 1.4], "900 K": [1.1, 1.1, 1.2, 1.3]}, "highest_power_factor_over_relaxation_time_1e10_W_per_m_K2_s": {"300 K": 5.7, "600 K": 18, "900 K": 31}, "doping_at_that_power_factor_per_cm3": {"300 K": 5e+20, "600 K": 6e+20, "900 K": 6e+20}, "seebeck_coefficient_at_that_power_factor_microvolt_per_K": {"300 K": 63, "600 K": 106, "900 K": 140}, "with_a_coefficient_of_at_least_100_microvolt_per_K": {"highest_power_factor_over_relaxation_time_1e10_W_per_m_K2_s": {"300 K": 4.6}, "doping_at_that_power_factor_per_cm3": {"300 K": 1e+20}, "seebeck_coefficient_at_that_power_factor_microvolt_per_K": {"300 K": 101}}, "gap_of_these_bands_eV": 0.53}, "ground_state": {"method": "r²SCAN", "program": "our DFT code", "energy_above_hull_meV_per_atom": 0, "magnetic_order_without_4f_moments": "none"}, "notes_on_the_results": {"notes": ["The bands are r²SCAN's, corrected by a fit to HSE06's own levels at 64 k-points. Near the edges the fit misses a point that is left out of it by about 2 meV, on average.", "The bands have a gap of 0.53 eV, against a gap of 0.16 eV in r²SCAN. The 4f electrons of Pr are held in the core. That leaves out their moments, which would scatter the carriers, and their levels, which may lie in the gap and trap them.", "Within 0.3 eV of their top, the valence bands have maxima at the zone-boundary point k = (0.5, 0, 0) (one valley). Here k is in the reciprocal axes of the conventional cell. Valleys with a barrier of under 15 meV between them count as one.", "These bands leave out spin–orbit coupling, which our DFT code can't give with the PAW files that we made to hold 4f in the core. It would change the coefficient wherever it splits or moves a band's edge. In VASP's r²SCAN, the bands have a gap of 0.14 eV with it, and a gap of 0.15 eV without.", "The undoped crystal's own electrons and holes change the coefficient by 10 μV/K or more up to 10¹⁸ per cm³ at 600 K and up to 10¹⁹ at 900 K, and the second set's often at heavier doping and lower temperature too. Those values, of which some even have their sign reversed, hang on the gap, and on giving electrons and holes the same relaxation time.", "The highest power factor is sought among the dopings of 10¹⁷ to 10²¹ per cm³ that give the coefficient the carriers' own sign, and leave the Fermi level within 0.5 eV of the gap. At 300 K its coefficient is under 100 μV/K in size, so the carriers' own conduction of heat would leave a poor thermoelectric.", "The remaining notes are on the crystal's structure and ground state.", "In r²SCAN, a gap as narrow as this crystal's is often half the real one, or less."]}, "run_times": {"this_property": ["Our DFT code, r²SCAN single point with band energies, 3 runs (12 atoms, 90 k-points): from 10 s (bands at 56 k-points) to 13 s (bands at 143 k-points) on 16 vCPUs (Intel Xeon), summing to 34 s.", "Our DFT code, r²SCAN single point with band energies, 3 runs (12 atoms, 90 k-points): from 19 s (bands at 16 k-points) to 22 s (bands at 22 k-points) on 4 vCPUs (Intel Xeon), summing to 60 s.", "Gaussian-process model of a hybrid's correction to the bands, 3 runs: 1 to 2 s each on 4 vCPUs (AMD EPYC), summing to 5 s.", "Our DFT code, HSE06 single point with band energies, 2 runs (12 atoms, 32 k-points, light settings): 2.7 min (bands at 20 k-points) and 6.2 min (bands at 28 k-points) on 16 vCPUs (Intel Xeon).", "BoltzTraP2, band interpolation and Boltzmann transport (12 atoms, 6 bands, 286 irreducible k-points): 5 s on 4 vCPUs (AMD EPYC).", "BoltzTraP2, band interpolation and search for valleys (12 atoms, 6 bands, 286 irreducible k-points): 3 s on 4 vCPUs (AMD EPYC).", "Together these used 2.6 vCPU-hours."]}}